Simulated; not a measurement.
{"formula": "Fe6AlSi", "space_group": "Cmmm", "property": "relaxed structure and formation energy", "method": {"name": "r²SCAN", "program": "dft", "known_error": "On magnetic metals in our tests, it missed measured formation enthalpies by 0.08 eV per atom and volumes by 2% on average. Its competing phases and elements may have used any of our builds. Put on one zero, their energies agreed within 0.13 meV per atom in nine of ten, but about one magnetic run in fifty ended in another state."}, "notes": ["A learned potential took the relaxation's first steps, and DFT finished it. No distortion of lower symmetry was looked for, except any that an order of spins or orbitals brings, so the crystal may be unstable against one.", "The hull is built from a list of measured and predicted phases of these elements, in the same method. Most of those were relaxed by a learned potential and then loosely by DFT, which in a few left the potential's cell as it was.", "In our tests the cohesive energies of 22 transition metals missed by 0.4 eV per atom on average, and a compound carries its elements' errors in proportion.", "The states at the Fermi level are averaged over about 0.1 eV.", "A label such as Fe1 counts that element's sites, in the structure's order.", "The formation energy is relative to ferromagnetic bcc Fe, fcc Al and diamond Si.", "r²SCAN puts the magnetic metals Cr, Fe and Co too low in energy beside many of their compounds, so one that has been made can seem unstable, most of all where that element is among its competing phases. In our tests, the formation energies of CoSb, Co₂P, Zr₂Co, HfCo₂, FeGe, FeSi and Cr₃Si lay about 0.1 to 0.2 eV per atom above measured ones, but those of Pt's alloys with Cr or Fe (CrPt₃, FePt, FePt₃ and Fe₃Pt) lay about as far below.", "r²SCAN can give a metal moments that are too large, or that the real one lacks, and can choose the wrong order."], "structure": {"cell": {"a": 7.231, "b": 10.235, "c": 10.226}, "sites": [["Fe", "2a", 0, 0, 0], ["Fe", "2b", 0.5, 0, 0], ["Fe", "2c", 0.5, 0, 0.5], ["Fe", "2d", 0, 0, 0.5], ["Fe", "8n", 0, 0.2502, 0.2531], ["Fe", "16r", 0.2467, 0.3753, 0.1266], ["Fe", "16r", 0.2473, 0.3748, 0.3765], ["Al", "4i", 0, 0.2471, 0], ["Al", "4k", 0, 0, 0.2495], ["Si", "4j", 0, 0.2469, 0.5], ["Si", "4l", 0, 0.5, 0.2497]], "relaxed_in": "r²SCAN", "before_relaxation": {"source": "a calculated one from the Alexandria database", "space_group": "Cmmm", "cell": {"a": 7.218, "b": 10.218, "c": 10.223}, "sites": [["Fe", "2a", 0, 0, 0], ["Fe", "2b", 0.5, 0, 0], ["Fe", "2c", 0.5, 0, 0.5], ["Fe", "2d", 0, 0, 0.5], ["Fe", "8n", 0, 0.2501, 0.2537], ["Fe", "16r", 0.2465, 0.3753, 0.1269], ["Fe", "16r", 0.2471, 0.3748, 0.3768], ["Al", "4i", 0, 0.2471, 0], ["Al", "4k", 0, 0, 0.2497], ["Si", "4j", 0, 0.247, 0.5], ["Si", "4l", 0, 0.5, 0.2497]]}}, "values": {"formation_energy_eV_per_atom": -0.192, "energy_above_hull_meV_per_atom": 11, "cohesive_energy_eV_per_atom": 4.72, "band_gap_eV": 0.0, "states_at_fermi_level_per_eV_per_atom": 0.4, "unenhanced_sommerfeld_coefficient_mJ_per_K2_per_mol_of_atoms": 0.95, "density_g_per_cm3": 6.85, "volume_Å3_per_atom": 11.82, "magnetic_order": "ferromagnetic", "kind_of_order_is_decided_in_this_method": true, "net_moment_μB_per_formula_unit": 14.58, "dimensions_of_bonding": 3, "is_polar": false, "nearest_neighbours_Å": {"Fe–Al": 2.53, "Fe–Fe": 2.53, "Fe–Si": 2.53}, "neighbours": {"Fe1": "4 Al (2 at 2.53 and 2 at 2.55 Å) and 8 Fe at 2.58 Å [cuboctahedron]", "Fe2 and Fe4": "8 Fe at 2.55 to 2.56 Å, 2 Si at 2.53 to 2.55 Å and 2 Al at 2.56 to 2.59 Å [cuboctahedron]", "Fe3": "8 Fe at 2.54 Å and 4 Si (2 at 2.56 and 2 at 2.59 Å) [cuboctahedron]", "Fe5": "2 Si at 2.53 and 2.56 Å, 8 Fe at 2.53 to 2.58 Å and 2 Al at 2.56 and 2.59 Å [cuboctahedron]", "Fe6": "1 Si at 2.53 Å, 8 Fe at 2.55 to 2.59 Å and 3 Al (1 at 2.56 and 2 at 2.57 Å) [cuboctahedron]", "Fe7": "8 Fe at 2.53 to 2.56 Å, 3 Si at 2.55 Å and 1 Al at 2.58 Å [cuboctahedron]", "Al1 and Al2": "12 Fe at 2.53 to 2.59 Å [cuboctahedron]", "Si1 and Si2": "12 Fe at 2.53 to 2.59 Å [cuboctahedron]"}, "shortest_distances_of_other_pairs_Å": {"Al–Al": 3.59, "Al–Si": 3.6, "Si–Si": 3.62}, "lowest_mixture_of_other_formulas": [{"formula": "Fe3Al", "space_group": "R-3m", "share_of_atoms": 0.5, "formation_energy_eV_per_atom": -0.188, "structure_is_from": "our own calculations"}, {"formula": "Fe3Si", "space_group": "Pm-3n", "share_of_atoms": 0.5, "formation_energy_eV_per_atom": -0.217, "structure_is_from": "our own calculations"}], "energy_above_that_mixture_meV_per_atom": 11}, "measured": ["Measured on Fe3Al0.5Si0.5 (alloy, Fm-3m): saturation moment per atom 1.18 μB (spontaneous magnetisation at 300 K, vibrating sample magnetometer).", "Measured on Fe3Al0.5Si0.5 (alloy): saturation moment per atom 1.38 μB (10 K, spontaneous magnetisation, vibrating sample magnetometer)."], "notes_on_the_results": {"notes": ["The Fe₃Si in the mixture lies 15 meV per atom below a measured form, which is in space group Fm-3m (COD 9015475).", "Another structure of this formula, one built by analogy with a form of Ni₆AlSi, in space group P4/mmm, lies 2 meV per atom below the crystal, which counts as a tie, and has nearly the same volume."]}, "run_times": {"relaxation_and_ground_state": ["The learned potential PET-OMat, first guess at the structure, which DFT may not use (32 atoms): 15 s on 4 vCPUs (AMD EPYC).", "r²SCAN single point (32 atoms, 32 k-points, spin-polarised): 53 s on 4 vCPUs (Intel Xeon).", "r²SCAN single point, 46 runs: from 15 s (32 atoms, 96 k-points, light settings) to 1.7 min (32 atoms, 256 k-points, spin-polarised) on 16 vCPUs (Intel Xeon), summing to 32 min.", "r²SCAN relaxation, 4 runs (32 atoms, 108 k-points, spin-polarised): from 58 s (5 steps) to 2.2 min (8 steps) on 16 vCPUs (Intel Xeon), summing to 5.6 min.", "r²SCAN single point with band energies (32 atoms, 256 k-points, bands at 133 k-points, spin-polarised): 2.9 min on 16 vCPUs (Intel Xeon).", "Together these used 11 vCPU-hours."]}}